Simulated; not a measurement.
{"formula": "Na4La3CeSe8", "space_group": "R-3m", "property": "magnetic ordering temperature, exchange couplings and magnons", "method": {"name": "r²SCAN+rVV10 fit to collinear orders' energies, with a classical Monte Carlo", "program": "The DFT code and UppASD 6.0.2", "known_error": "Our tests had too few crystals with such spins to give its error."}, "notes": ["These values belong to the calculated collinear order, which may well not be the real one, and another order would have others.", "The couplings are from the energies of collinear orders, with the relaxed crystal held. 6 runs were made, in cells of up to 32 atoms. The k-meshes have 24 to 25 points.", "The Curie–Weiss temperature is much rougher than an ordering temperature, and can have the wrong sign where couplings compete.", "With the same couplings, quantum spins S would have mean-field and Curie–Weiss temperatures (S + 1)/S times as large as these classical ones.", "The remaining notes are on the crystal's structure and ground state.", "r²SCAN leaves the 4f electron of trivalent Ce at the Fermi level, which can make an insulator a metal. A partly filled 4f shell has several states in r²SCAN, and a calculation can end in one that is up to 0.1 eV per atom above the lowest.", "r²SCAN+rVV10 can choose the wrong magnetic order, or give one to a crystal that really has none."], "caution": "Some of these results are doubtful; see the notes after them.", "values": {"curie_temperature_K": null}, "structure": {"cell": {"a": 8.678, "c": 20.52}, "sites": [["Na", "3a", 0, 0, 0], ["Na", "9e", 0.5, 0, 0], ["La", "9d", 0.5, 0, 0.5], ["Ce", "3b", 0, 0, 0.5], ["Se", "6c", 0, 0, 0.2476], ["Se", "18h", 0.1655, 0.8345, 0.5805]], "relaxed_in": "r²SCAN+rVV10", "starting_structure": "a calculated one from the Alexandria database"}, "ground_state": {"method": "r²SCAN+rVV10", "program": "dft", "energy_above_hull_meV_per_atom": 0, "magnetic_order": "ferromagnetic", "kind_of_order_is_decided_in_this_method": false}, "notes_on_the_results": {"notes": ["Because of the f moments of Ce, none of the figures below is given as a value.", "They are fitted to E = −Σ J e·e over pairs of unit vectors, so a positive J favours parallel spins. There are 2 couplings, out to 8.7 Å, which take in those of longer bonds. The fit misses the energies by 0.00 meV per spin, where those energies span 0.13 meV per spin. The spins are Ce 1.0 μB, by the orders' net moments. Spin–orbit coupling is left out, and the functional describes the f moments of Ce badly, so what follows may be far from the truth. One of the orders lies 0.13 meV per spin below the calculated order.", "The chief couplings in meV, each with the first atom's number of such neighbours: Ce–Ce −0.01 (6 at 8.48 Å), −0.02 (6 at 8.68 Å).", "All of one atom's couplings add up to: Ce −0.20 meV.", "Cooled in UppASD, the model ends in a spiral or canted state, 0.13 meV per spin below this order. In that state the Ce–Ce pairs at 8.48 Å that are parallel in this order have a mean cosine of −0.17, and the Ce–Ce pairs at 8.68 Å that are parallel in this order have a mean cosine of −0.46.", "In a classical Monte Carlo (UppASD) the cooled state orders at 0.09 K, against 0.28 K in mean field. That state isn't the collinear order that was calculated. In one direction the order has next to no stiffness, so the Monte Carlo's figure depends much on the shape of the sample that was simulated, and isn't given as a value. The Curie–Weiss temperature is −0.75 K for these classical spins.", "The remaining notes are on the crystal's structure and ground state.", "The magnetic order is undecided, since the lowest states are too close to rank with confidence. The spins lie 8.5 Å or more apart and hardly couple, so they would be paramagnetic at all but the lowest temperatures.", "Beside the open 4f shell of trivalent Ce, the gap in r²SCAN+rVV10 usually opens at the 4f levels, and one of this size was typically a third of HSE06's in our tests."]}, "run_times": {"this_property": ["r²SCAN+rVV10 single point, 6 runs (32 atoms, spin-polarised): from 1.8 min (25 k-points) to 3.8 min (24 k-points) on 16 vCPUs (Intel Xeon), summing to 16 min.", "UppASD, classical Heisenberg Monte Carlo temperature scan with the model's ground state (1 spin and 6 couplings per cell, supercells of some thousands of spins): 55 s on 16 vCPUs (AMD EPYC).", "Together these used 4.5 vCPU-hours."]}}